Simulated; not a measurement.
{"formula": "Cd2Sn2SbP3", "space_group": "C2", "property": "band gap", "method": {"name": "HSE06, without phonons or spin–orbit coupling, but for the values that name the coupling", "program": "dft"}, "notes": ["The change that spin–orbit coupling makes to the gap is from HSE06 made self-consistent with it.", "In our tests on 16 gaps under 4 eV, HSE06 with the coupling was 0.2 eV narrower than measured on average, and it can be 1 eV narrower in an ionic crystal.", "The remaining notes are on the crystal's structure and ground state.", "The ground state's two gaps alone don't show whether spin–orbit coupling has inverted the bands."], "structure": {"cell": {"a": 13.273, "b": 6.028, "c": 6.098, "beta": 116.65}, "sites": [["Cd", "4c", 0.1359, 0, 0.8631], ["Sn", "4c", 0.1285, 0.5331, 0.3906], ["Sb", "2a", 0, 0.2599, 0], ["P", "2b", 0, 0.7672, 0.5], ["P", "4c", 0.2505, 0.274, 0.7391]], "relaxed_in": "r²SCAN+rVV10", "starting_structure": "a calculated one from the Open Quantum Materials Database"}, "values": {"band_gap_eV": 0.81, "gap_type": "direct", "valence_top_at": "Γ", "conduction_bottom_at": "Γ", "least_direct_gap_eV": 0.81, "band_gap_with_spin_orbit_eV": 0.74, "least_direct_gap_with_spin_orbit_eV": 0.74}, "ground_state": {"method": "r²SCAN+rVV10", "program": "dft", "energy_above_hull_meV_per_atom": 25, "band_gap_eV": 0.46, "band_gap_with_spin_orbit_eV": 0.41, "magnetic_order": "none"}, "notes_on_the_results": {"on_the_method": {"known_error": "In our tests on 27 semiconductors to which it gave under 1 eV, HSE06 missed the measured gap by 0.2 eV on average."}}, "run_times": {"this_property": ["HSE06 single point with band energies, 2 runs (8 atoms, bands at 1 k-point): 43 s (48 k-points) and 99 s (75 k-points) on 16 vCPUs (AMD EPYC).", "HSE06 single point (8 atoms, 32 k-points): 25 s on 16 vCPUs (AMD EPYC).", "HSE06+SOC single point (8 atoms, 48 k-points): 18 min on 16 vCPUs (Intel Xeon).", "Together these used 5.5 vCPU-hours."]}}